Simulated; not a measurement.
{"formula": "V4P3", "space_group": "Cmcm", "property": "Bader charges", "method": {"name": "r²SCAN, with Bader's analysis of the density", "program": "our DFT code", "known_error": "In our tests on over 100 crystals, our DFT code's and VASP's mean charges of an element differed by 0.01 e in the median, and by about 0.3 e at most, in perchlorates, where our DFT code's match a calculation with all the electrons."}, "notes": ["Sites are numbered by element in the order of the structure's list, and are given only where an element's atoms differ by 0.05 e or more.", "A Bader charge is not an oxidation state: in a salt it's usually smaller, and in an alloy it also counts how the atoms share the space.", "Our own script averages the atoms' charges, and gives any maximum of the density on a bond between two like atoms of a non-metal or metalloid to those atoms.", "Electrons between the atoms, as in an electride, count as an atom's unless the density has a maximum there.", "The remaining notes are on the crystal's structure and ground state.", "r²SCAN can give a metal moments that are too large, or that the real one lacks, and can choose the wrong order."], "caution": "The crystal's structure or ground state is in some doubt; see the notes after the results.", "values": {"mean_charges_e": {"V": 1.06, "P": -1.41}, "charges_of_unlike_sites_e": {"V1": 0.77, "V2": 1.18, "V3": 1.17, "V4": 1.04, "V5": 1.04, "P1": -1.23, "P2": -1.17, "P3": -1.45, "P4": -1.58}, "mean_basin_volumes_Å3": {"V": 9.8, "P": 17.8}}, "structure": {"cell": {"a": 3.24, "b": 13.178, "c": 17.332}, "sites": [["V", "4a", 0, 0, 0], ["V", "4c", 0, 0.0589, 0.25], ["V", "8f", 0, 0.2641, 0.1631], ["V", "8f", 0, 0.3359, 0.529], ["V", "8f", 0, 0.4647, 0.1196], ["P", "4c", 0, 0.4193, 0.25], ["P", "4c", 0, 0.6961, 0.25], ["P", "8f", 0, 0.0959, 0.1179], ["P", "8f", 0, 0.1594, 0.575]], "relaxed_in": "r²SCAN", "starting_structure": "a calculated one from the Materials Project"}, "ground_state": {"method": "r²SCAN", "program": "our DFT code", "energy_above_hull_meV_per_atom": 0, "magnetic_order": "antiferromagnetic"}, "notes_on_the_results": {"notes": ["The remaining notes are on the crystal's structure and ground state.", "Learned potentials relaxed some other structures of this formula and put them higher, and DFT didn't calculate them, so one may still be lower."]}, "run_times": {"this_property": ["Our DFT code, r²SCAN single point with Bader charges (56 atoms, 162 k-points, spin-polarised): 7.5 min on 16 vCPUs (AMD EPYC)."]}}